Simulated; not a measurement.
{"formula": "Na2HgSe2", "space_group": "I4/mmm", "property": "effective masses", "method": {"name": "r²SCAN+rVV10 without spin–orbit coupling or phonons, as the bare bands' conductivity masses, averaged over each edge's carriers at 300 K", "program": "The DFT code and BoltzTraP2 26.3.1", "known_error": "In our tests against HSE06 with spin–orbit coupling, r²SCAN's mean masses were 8% off for the electrons of 12 semiconductors and 13% off for the holes of nine, which were mostly too light."}, "notes": ["A carrier's mass is the harmonic mean over directions.", "The distance to the next band is the least at one k-point, among the states within 0.1 eV of the edge.", "Spin–orbit coupling on its heavy atoms can change the masses markedly.", "Coordinates of k are in the reciprocal axes of the conventional cell.", "The remaining notes are on the crystal's structure and ground state.", "The gap in r²SCAN+rVV10 is typically 20 to 30% too narrow, by our tests.", "With spin–orbit coupling a gap in r²SCAN+rVV10 is usually too narrow, so it needn't be nearer the real one than the gap without."], "values": {"electron_mass_mₑ": 0.31, "electron_masses_by_direction_mₑ": {"in the ab plane": 0.53, "along c": 0.17}, "electron_density_of_states_mass_mₑ": 0.35, "effective_density_of_conduction_states_at_300_K_per_cm3": 5.1e+18, "conduction_bottom_at": "Γ", "distance_to_the_next_conduction_band_eV": 3.25, "hole_mass_mₑ": 1.0, "hole_masses_by_direction_mₑ": {"in the ab plane": 0.87, "along c": 1.5}, "hole_density_of_states_mass_mₑ": 5.0, "effective_density_of_valence_states_at_300_K_per_cm3": 2.8e+20, "valence_top_at": "near k = (0.3, 0, 1)", "distance_to_the_next_valence_band_eV": 0.0}, "structure": {"cell": {"a": 4.204, "c": 16.246}, "sites": [["Na", "4e", 0, 0, 0.3345], ["Hg", "2a", 0, 0, 0], ["Se", "4e", 0, 0, 0.1494]], "relaxed_in": "r²SCAN+rVV10", "starting_structure": "a calculated one, made by putting other elements into a structure from the Materials Project or the Crystallography Open Database and relaxing it with the learned potential PET-OMat"}, "ground_state": {"method": "r²SCAN+rVV10", "program": "dft", "energy_above_hull_meV_per_atom": 38, "magnetic_order": "none"}, "notes_on_the_results": {"notes": ["The remaining notes are on the crystal's structure and ground state.", "The crystal lies 38 meV per atom above another structure of this formula, one built by analogy with a form of Na₂HgS₂, in space group Pbca."]}, "run_times": {"this_property": ["r²SCAN+rVV10 single point with band energies, 4 runs (5 atoms, 64 k-points): from 6 s (bands at 1 k-point) to 12 s (bands at 177 k-points) on 4 vCPUs (AMD EPYC), summing to 35 s.", "r²SCAN+rVV10 single point with band energies, 3 runs (5 atoms, 64 k-points): from 5 s (bands at 246 k-points) to 7 s (bands at 320 k-points) on 16 vCPUs (AMD EPYC), summing to 18 s.", "BoltzTraP2, band interpolation and Boltzmann transport (5 atoms, 3 bands, 612 irreducible k-points): 21 s on 4 vCPUs (Intel Xeon).", "Together these used 8.5 vCPU-minutes."]}}